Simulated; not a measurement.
{"formula": "Hf2ZrNi3PdAs4", "space_group": "Pm", "property": "Bader charges", "method": {"name": "r²SCAN, with Bader's analysis of the density", "program": "our DFT code", "known_error": "In our tests on over 100 crystals, our DFT code's and VASP's mean charges of an element differed by 0.01 e in the median, and by about 0.3 e at most, in perchlorates, where our DFT code's match a calculation with all the electrons."}, "notes": ["Sites are numbered by element in the order of the structure's list, and are given only where an element's atoms differ by 0.05 e or more.", "A Bader charge is not an oxidation state: in a salt it's usually smaller, and in an alloy it also counts how the atoms share the space.", "Our own script averages the atoms' charges, and gives any maximum of the density on a bond between two like atoms of a non-metal or metalloid to those atoms.", "Electrons between the atoms, as in an electride, count as an atom's unless the density has a maximum there.", "The values leave out spin–orbit coupling."], "values": {"mean_charges_e": {"Hf": 1.69, "Zr": 1.63, "Ni": -0.2, "Pd": -0.59, "As": -0.95}, "charges_of_unlike_sites_e": {"Hf1": 1.65, "Hf2": 1.72, "Ni1": -0.11, "Ni2": -0.24, "Ni3": -0.26, "As1": -0.84, "As2": -0.82, "As3": -1.22, "As4": -0.93}, "mean_basin_volumes_Å3": {"Hf": 13.5, "Zr": 13.9, "Ni": 13.0, "Pd": 18.0, "As": 20.7}}, "structure": {"cell": {"a": 6.491, "b": 3.833, "c": 7.256, "beta": 91.15}, "sites": [["Hf", "1a", 0, 0, 0], ["Hf", "1b", 0.0599, 0.5, 0.621], ["Zr", "1a", 0.5087, 0, 0.1441], ["Ni", "1a", 0.3792, 0, 0.7612], ["Ni", "1a", 0.9204, 0, 0.3691], ["Ni", "1b", 0.1666, 0.5, 0.2551], ["Pd", "1b", 0.6808, 0.5, 0.8707], ["As", "1a", 0.2935, 0, 0.4437], ["As", "1a", 0.7675, 0, 0.666], ["As", "1b", 0.2879, 0.5, 0.941], ["As", "1b", 0.7939, 0.5, 0.2191]], "relaxed_in": "r²SCAN", "starting_structure": "a calculated one from the Open Quantum Materials Database"}, "ground_state": {"method": "r²SCAN", "program": "our DFT code", "energy_above_hull_meV_per_atom": 27, "magnetic_order": "none"}, "run_times": {"this_property": ["Our DFT code, r²SCAN single point with Bader charges (11 atoms, 480 k-points): 35 s on 16 vCPUs (AMD EPYC)."]}}